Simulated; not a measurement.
{"formula": "FeI3Br4", "space_group": "Imm2", "property": "effective masses", "method": {"name": "r²SCAN+U+rVV10 without spin–orbit coupling or phonons, as the bare bands' conductivity masses, averaged over each edge's carriers at 300 K", "program": "The DFT code and BoltzTraP2 26.3.1"}, "notes": ["A carrier's mass is the harmonic mean over directions.", "The distance to the next band is the least at one k-point, among the states within 0.1 eV of the edge.", "Spin–orbit coupling on its heavy atoms can change the masses markedly.", "The moments are held in their order, which a real crystal may have lost at 300 K. Another order, even of nearly the same energy, can halve or double a heavy mass.", "These masses can depend strongly on the U, and with the same U two codes differed by a quarter in one of our tests. Real carriers in such a crystal may hop as small polarons, which are left out.", "The remaining notes are on the crystal's structure and ground state.", "In our tests on five chlorides and bromides, the gap in r²SCAN with a U was up to 1.5 eV too narrow.", "With spin–orbit coupling a gap in r²SCAN+U+rVV10 is usually too narrow, so it needn't be nearer the real one than the gap without.", "r²SCAN+U+rVV10 can choose the wrong magnetic order, or give one to a crystal that really has none."], "caution": "Some of these results are doubtful; see the notes after them.", "structure": {"cell": {"a": 9.115, "b": 10.868, "c": 6.445}, "sites": [["Fe", "2a", 0, 0, 0], ["I", "2b", 0, 0.5, 0.1053], ["I", "4d", 0, 0.3126, 0.3946], ["Br", "4c", 0.2059, 0, 0.2099], ["Br", "4d", 0, 0.1854, 0.7984]], "relaxed_in": "r²SCAN+U+rVV10 (U = 2.5 eV on Fe)", "starting_structure": "a calculated one from the Alexandria database"}, "values": {"electron_mass_mₑ": 4.8, "electron_masses_by_direction_mₑ": {"along b": 2.4, "along c": 6.3, "along a": 20}, "electron_density_of_states_mass_mₑ": 7.1, "effective_density_of_conduction_states_at_300_K_per_cm3": 4.7e+20, "distance_to_the_next_conduction_band_of_its_spin_eV": 0.09, "hole_mass_mₑ": 2.8, "hole_masses_by_direction_mₑ": {"along a": 2.0, "along b": 3.0, "along c": 4.3}, "hole_density_of_states_mass_mₑ": 2.6, "effective_density_of_valence_states_at_300_K_per_cm3": 1e+20, "distance_to_the_next_valence_band_of_its_spin_eV": 0.04}, "ground_state": {"method": "r²SCAN+U+rVV10", "program": "dft", "energy_above_hull_meV_per_atom": 132, "magnetic_order": "antiferromagnetic"}, "notes_on_the_results": {"notes": ["HSE06 puts a band edge in another valley, so the masses may differ from these.", "The magnetic cell is twice as large as the crystal's primitive cell. That folds the bands, so the next band can be the same one, brought from another wavevector."], "on_the_method": {"known_error": "We have no test on magnets or on bands as narrow as its electrons', whose masses depend strongly on the functional and the U, and whose real carriers often hop as small polarons."}}, "run_times": {"this_property": ["r²SCAN+U+rVV10 single point with band energies, 6 runs (16 atoms, 72 k-points, spin-polarised): from 27 s (bands at 1 k-point) to 5.8 min (bands at 320 k-points) on 16 vCPUs (Intel Xeon), summing to 15 min.", "BoltzTraP2, band interpolation and Boltzmann transport (16 atoms, 16 bands, 386 irreducible k-points): 4 s on 4 vCPUs (Intel Xeon).", "Together these used 3.9 vCPU-hours."]}}